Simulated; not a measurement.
{"formula": "Na2Li2OsO6", "space_group": "P-31m", "property": "band gap", "method": {"name": "HSE06, without phonons or spin–orbit coupling, but for the values that name the coupling", "program": "dft", "known_error": "In our tests on 13 compounds of Ru, Rh or Os without moments, to which it gave under 2.3 eV, HSE06's gap was always wider than the measured one, by 0.35 eV on average."}, "notes": ["HSE06's band edges were sought on its k-mesh, at points where the ground state's bands lie at or near their edges, and where its own levels pointed to a narrower gap. So a place that symmetry doesn't fix is usually taken from those bands, and is only rough.", "The change that spin–orbit coupling makes to the gap is from HSE06 made self-consistent with it.", "Coordinates of k are in the reciprocal axes of the conventional cell."], "values": {"band_gap_eV": 2.49, "gap_type": "indirect", "valence_top_at": "near k = (0.66, −0.31, 0.12)", "conduction_bottom_at": "Γ", "least_direct_gap_eV": 2.61, "least_direct_gap_at": "M", "band_gap_with_spin_orbit_eV": 2.39, "least_direct_gap_with_spin_orbit_eV": 2.52}, "structure": {"cell": {"a": 5.036, "c": 5.302}, "sites": [["Na", "2c", "1/3", "2/3", 0], ["Li", "2d", "1/3", "2/3", 0.5], ["Os", "1b", 0, 0, 0.5], ["O", "6k", 0.3024, 0, 0.3014]], "relaxed_in": "r²SCAN", "starting_structure": "a calculated one from the Alexandria database"}, "ground_state": {"method": "r²SCAN", "program": "dft", "energy_above_hull_meV_per_atom": 11, "band_gap_eV": 1.59, "band_gap_with_spin_orbit_eV": 1.5, "magnetic_order": "none"}, "run_times": {"this_property": ["HSE06 single point with band energies, 2 runs (11 atoms): 7 s (4×4×4 k-mesh, bands at 1 k-point) and 14 s (96 k-points, bands at 4 k-points) on 16 vCPUs (Intel Xeon).", "HSE06+SOC single point with band energies (11 atoms, 4×4×4 k-mesh, bands at 1 k-point): 72 s on 16 vCPUs (Intel Xeon).", "Together these used 25 vCPU-minutes."]}}